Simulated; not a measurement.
{"material": "amorphous B₆₆H₂₁C₈N₅ at 2.464 g/cm³", "family": "covalent amorphous films", "design": {"base": "B", "second": "C", "second_percent": 8, "third": "N", "third_percent": 5, "fourth": "H", "fourth_percent": 21, "packing": 104}, "nominal_atomic_percent": {"B": 66.0, "C": 8.0, "H": 21.0, "N": 5.0}, "method": "One cell of this glass, which learned potentials quenched from the melt and DFT then relaxed. One cell's values scatter about the glass's. Springs hindered gas molecules from forming while it was hot, and where there is Si they also hinder any O from bonding to C or H. The density is an input. So fast a quench leaves far more dangling bonds than a real film has, and the composition may really crystallise or unmix. VASP then calculated the cells in r²SCAN+rVV10 at one k-point, without spin. A cell counts as relaxed if no force is over 0.15 eV/Å. A learned potential proposes how the ions follow a strain or a field, and directions in which it slides are pinned. That can leave one cell's modulus a fifth too high. The moduli are Voigt's averages, an upper bound. Neighbours are counted within 0.4 Å of the sum of their covalent radii but not across four-membered rings, and their means are over the atoms other than hydrogen. The mean bond length averages each kind of bond's median, and leaves out bonds to hydrogen. The formation energy is from the elements' crystals and molecules, whose runs had their own cutoff and k-meshes, with no correction. The electrons' responses are plain r²SCAN's. The spectrum is of independent electrons on a finer mesh, with the empty bands raised by HSE06's shift. The index is at 633 nm, from ε∞ in a finite field, with that spectrum's dispersion. A defect's absorption can pull a cell's index below √ε∞.", "check_against_measurements": {"summary": "Against measurements on deposited films, at their measured densities, this method's mean error, and its root-mean-square error in a change, were: Young's modulus 15% high and 31% (9 cases, and 4 with no value); index 31% high and 76% (10 cases, and 7 with no value); dielectric constant κ 4% low and 23% (13 cases, and 1 with no value). Over amorphous materials of all sorts, they were 1% high and 2% for 50 bond lengths, and 1% high and 13% for 53 coordination numbers. The index did no better than predicting no change. No formation energy or thermal conductivity was compared.", "properties": {"Young's modulus": {"bar": "missed, with an error in a change of 31%, against a bar of 22% and 143% for predicting no change", "least_change_taken_as_resolved": "37%"}, "dielectric constant κ": {"bar": "missed, with an error in a change of 23%, against a bar of 15% and 40% for predicting no change", "least_change_taken_as_resolved": "27%"}, "mean bond length": {"bar": "missed, with an error in a change of 2.7% among films, against a bar of 2% and 22% for predicting no change", "least_change_taken_as_resolved": "4%"}, "mean coordination number": {"bar": "missed, with an error in a change of 13% (15% among films), against a bar of 10% and 69% for predicting no change", "least_change_taken_as_resolved": "17%"}}, "failed": {"refractive index": "an error in a change of 76%, against a bar of 3.5% and 18% for predicting no change"}}, "atoms_in_the_cell": {"B": 79, "C": 10, "H": 25, "N": 6}, "density_g_per_cm3": 2.464, "youngs_modulus_gpa": 388.099, "mean_coordination": 5.579, "mean_bond_length_angstrom": 1.723, "formation_energy_ev_per_atom": 0.194, "pressure_gpa": 18.43, "bulk_modulus_gpa": 236.685, "shear_modulus_gpa": 158.187, "hse06_gap_between_levels_at_gamma_ev": 0.42, "failures": ["It gave no response to a field. Its ε∞ was very uneven or far too large, as a level in the gap can make it, and is left out."], "structure_from_the_learned_potential": {"cubic_cell_side_angstrom": 9.004, "positions_angstrom": {"B": [[7.898, 2.425, 5.019], [3.405, 6.745, 3.284], [0.323, 6.843, 4.522], [2.45, 1.433, 4.2], [4.781, 7.485, 0.161], [5.686, 4.349, 2.788], [8.745, 3.238, 2.109], [6.434, 6.9, 5.952], [8.104, 3.803, 6.409], [8.435, 1.941, 6.547], [8.431, 1.722, 2.858], [6.279, 1.48, 2.925], [0.284, 8.055, 8.215], [2.848, 0.992, 8.365], [8.086, 0.231, 8.737], [5.051, 0.444, 2.369], [2.215, 6.062, 8.606], [7.861, 8.904, 4.706], [7.158, 8.298, 6.086], [7.353, 2.285, 1.521], [4.474, 2.781, 0.785], [1.136, 3.533, 1.196], [0.407, 6.231, 2.828], [1.268, 8.478, 4.644], [3.954, 8.874, 8.763], [3.026, 3.188, 1.629], [6.621, 7.998, 0.343], [8.531, 2.694, 8.068], [4.641, 1.483, 8.68], [6.705, 3.69, 5.324], [2.704, 7.993, 2.251], [5.25, 0.047, 0.796], [7.554, 4.155, 8.209], [3.285, 0.534, 2.753], [2.962, 4.651, 2.511], [5.394, 8.386, 6.088], [3.124, 3.137, 3.36], [5.434, 3.298, 7.23], [2.883, 7.56, 0.615], [3.938, 5.923, 0.182], [8.534, 5.531, 8.828], [7.058, 7.14, 7.838], [2.35, 1.017, 6.724], [4.272, 8.329, 3.369], [5.048, 2.805, 3.427], [7.652, 7.246, 4.794], [1.368, 5.056, 2.091], [1.194, 3.348, 8.519], [0.152, 4.331, 7.768], [3.735, 7.574, 6.133], [4.236, 4.358, 3.76], [0.588, 4.54, 5.926], [8.189, 0.277, 6.892], [5.059, 1.238, 5.79], [3.675, 5.407, 7.203], [5.67, 4.733, 4.549], [7.124, 1.465, 7.717], [8.66, 4.671, 3.122], [4.97, 6.333, 7.95], [4.035, 4.463, 1.001], [4.356, 5.862, 4.687], [5.02, 6.863, 3.288], [0.282, 3.077, 3.705], [6.231, 6.352, 4.311], [1.641, 0.124, 3.086], [3.977, 1.988, 2.295], [8.331, 4.077, 4.694], [2.765, 8.428, 7.451], [4.516, 7.936, 7.531], [2.558, 8.718, 5.691], [5.811, 2.95, 1.856], [6.08, 2.049, 4.671], [4.16, 8.804, 4.999], [4.444, 5.489, 2.33], [7.062, 4.945, 3.752], [1.65, 7.31, 3.451], [1.111, 4.94, 0.235], [7.262, 4.13, 1.808], [6.549, 4.444, 6.931]], "C": [[1.82, 7.568, 8.359], [6.21, 5.963, 7.159], [1.806, 3.605, 5.5], [7.43, 1.217, 4.045], [7.765, 1.667, 0.148], [8.652, 7.07, 1.742], [3.373, 1.136, 5.438], [5.558, 1.778, 7.344], [1.728, 2.793, 4.221], [7.243, 7.527, 1.723]], "H": [[0.584, 2.403, 0.043], [1.206, 1.454, 6.643], [6.634, 6.711, 2.085], [3.484, 3.467, 7.893], [6.409, 0.275, 0.319], [1.091, 6.609, 6.442], [0.351, 7.74, 1.26], [2.608, 4.315, 5.352], [3.227, 1.759, 7.465], [5.358, 8.843, 7.289], [0.311, 8.631, 6.896], [1.998, 5.947, 5.399], [0.631, 0.868, 1.364], [0.242, 0.179, 4.88], [3.648, 3.524, 6.292], [8.679, 6.406, 7.045], [1.969, 1.151, 0.124], [2.068, 2.978, 6.326], [2.407, 5.388, 7.483], [1.976, 2.563, 1.369], [2.161, 3.0, 8.028], [8.735, 6.276, 0.99], [6.415, 5.436, 0.392], [8.814, 8.844, 2.235], [7.036, 8.282, 2.482]], "N": [[0.98, 6.005, 5.624], [0.406, 0.666, 2.343], [3.653, 6.145, 5.906], [7.261, 4.873, 0.496], [4.04, 3.915, 7.157], [8.463, 6.782, 7.959]]}}, "structure_relaxed_by_dft": {"cubic_cell_side_angstrom": 9.004, "positions_angstrom": {"B": [[7.914, 2.503, 4.95], [3.374, 6.789, 3.307], [0.357, 6.873, 4.495], [2.458, 1.432, 4.193], [4.683, 7.455, 0.158], [5.661, 4.385, 2.716], [8.759, 3.215, 2.095], [6.449, 6.912, 5.922], [8.083, 3.854, 6.387], [8.36, 2.075, 6.487], [8.396, 1.709, 2.787], [6.325, 1.453, 2.906], [0.341, 7.869, 8.675], [2.802, 0.961, 8.368], [8.46, 0.344, 8.552], [5.102, 0.397, 2.361], [2.285, 5.962, 8.619], [8.094, 0.053, 4.83], [7.102, 8.352, 5.913], [7.34, 2.264, 1.464], [4.431, 2.733, 0.742], [1.139, 3.456, 1.158], [0.389, 6.264, 2.816], [1.233, 8.461, 4.629], [3.946, 8.882, 8.749], [3.018, 3.153, 1.618], [6.428, 7.845, 0.415], [8.542, 2.722, 8.005], [4.549, 1.485, 8.631], [6.678, 3.668, 5.342], [2.7, 8.051, 2.256], [5.246, 0.012, 0.793], [7.575, 4.161, 8.165], [3.303, 0.537, 2.74], [2.935, 4.605, 2.502], [5.36, 8.374, 6.057], [3.185, 3.079, 3.35], [5.438, 3.326, 7.187], [2.932, 7.562, 0.666], [3.986, 5.849, 0.166], [8.552, 5.451, 8.785], [6.988, 7.002, 8.056], [2.353, 0.977, 6.713], [4.277, 8.346, 3.37], [5.051, 2.805, 3.42], [7.699, 7.259, 4.818], [1.37, 5.126, 2.099], [1.218, 3.318, 8.474], [0.18, 4.329, 7.729], [3.739, 7.531, 6.151], [4.227, 4.352, 3.734], [0.583, 4.563, 5.907], [7.967, 0.494, 6.718], [5.061, 1.192, 5.776], [3.607, 5.318, 7.203], [5.707, 4.65, 4.503], [6.968, 1.437, 7.723], [8.651, 4.692, 3.07], [4.933, 6.338, 7.874], [4.121, 4.381, 1.005], [4.46, 5.807, 4.733], [4.995, 6.869, 3.344], [0.29, 3.088, 3.687], [6.219, 6.327, 4.321], [1.65, 0.14, 3.099], [4.03, 1.977, 2.264], [8.323, 4.123, 4.646], [2.692, 8.404, 7.457], [4.494, 7.947, 7.539], [2.499, 8.631, 5.699], [5.762, 2.971, 1.785], [6.083, 2.025, 4.639], [4.101, 8.775, 4.986], [4.383, 5.517, 2.352], [7.078, 5.009, 3.639], [1.7, 7.209, 3.382], [1.111, 4.91, 0.212], [7.288, 4.167, 1.831], [6.556, 4.472, 6.92]], "C": [[1.85, 7.481, 8.463], [6.211, 6.003, 7.156], [1.807, 3.626, 5.475], [7.483, 1.256, 4.04], [7.803, 1.659, 0.039], [8.593, 7.083, 1.726], [3.334, 1.101, 5.454], [5.493, 1.789, 7.343], [1.735, 2.788, 4.2], [7.215, 7.587, 1.754]], "H": [[0.741, 2.494, 0.258], [1.275, 1.457, 6.592], [6.657, 6.787, 2.229], [3.554, 3.421, 7.932], [6.379, 0.105, 0.182], [1.099, 6.62, 6.461], [0.36, 7.725, 1.218], [2.613, 4.329, 5.316], [3.261, 1.76, 7.569], [5.422, 8.761, 7.28], [0.093, 0.324, 7.206], [2.003, 5.967, 5.397], [0.662, 0.836, 1.356], [0.36, 0.357, 4.958], [3.604, 3.432, 6.312], [8.687, 6.629, 7.094], [1.939, 1.144, 0.148], [2.053, 2.99, 6.304], [2.347, 5.301, 7.453], [1.954, 2.495, 1.512], [2.191, 2.962, 8.012], [8.59, 6.226, 1.095], [6.426, 5.407, 0.379], [8.838, 8.81, 2.25], [7.048, 8.399, 2.471]], "N": [[0.993, 6.025, 5.636], [0.402, 0.651, 2.328], [3.71, 6.07, 5.939], [7.281, 4.859, 0.489], [4.029, 3.865, 7.14], [8.443, 6.798, 8.063]]}}, "run_times": ["melt and quenches on learned NEPs in LAMMPS, and an anneal on PET-MAD-S 1.6, 6 runs (115 to 120 atoms): 7,646 to 8,098 s each on 4 vCPUs (AMD EPYC).", "r²SCAN+rVV10 relaxation in VASP, 6 runs (115 to 120 atoms): 381 to 2,119 s each on 16 vCPUs (AMD EPYC, Intel Xeon).", "r²SCAN response to a field in VASP, 3 runs (115 to 120 atoms): 812 to 1,172 s each on 16 vCPUs (AMD EPYC).", "r²SCAN+rVV10 force constants in VASP, with no result: 326 s on 16 vCPUs (AMD EPYC).", "r²SCAN+rVV10 elastic constants in VASP, 6 runs (115 to 120 atoms): 692 to 1,426 s each on 16 vCPUs (AMD EPYC, Intel Xeon).", "HSE06 levels in VASP, 4 runs (115 to 120 atoms): 47 to 66 s each on 16 vCPUs (AMD EPYC, Intel Xeon).", "r²SCAN optical spectrum in VASP, 4 runs (115 to 120 atoms): 139 to 281 s each on 16 vCPUs (AMD EPYC, Intel Xeon).", "r²SCAN+rVV10 force constants in VASP, 2 runs (117 to 120 atoms): 461 to 681 s each on 16 vCPUs (AMD EPYC).", "r²SCAN response to a field in VASP, with no result: 2,628 s on 16 vCPUs (AMD EPYC)."]}